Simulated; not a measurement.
{"formula": "CaB3O3(OH)5·4H2O", "space_group": "P2_1/c", "property": "the elastic constants, and the bulk, shear and Young's moduli", "method": {"name": "small strains, starting from the crystal as relaxed in vdW-DF2", "program": "VASP 6.6.1", "run_in": "vdW-DF2", "as_run": ["VASP strained the relaxed crystal, in vdW-DF2."], "in_general": "The cell is strained slightly along each independent direction, its atoms are relaxed, and the elastic constants are read from the stresses, in the ground state's own method and magnetic order. The moduli are Hill's means for a dense polycrystal at 0 K. They say how a perfect crystal gives at first, and nothing of when it yields or breaks. Our DFT code, VASP or ABINIT gives the forces and stresses, and our own scripts fit the constants to them. Outside our DFT code they also relax the atoms, and they correct VASP's stress for its cutoff.", "caveats": ["The moduli of chains, molecules or separate atoms can depend strongly on how dispersion forces are treated. In our tests on seven such crystals, rVV10 multiplied r²SCAN's bulk modulus by 1.0 to 2.1, most in a noble gas and least in those with hydrogen bonds."]}, "notes": ["VASP strained the relaxed crystal, in vdW-DF2.", "The moduli of chains, molecules or separate atoms can depend strongly on how dispersion forces are treated. In our tests on seven such crystals, rVV10 multiplied r²SCAN's bulk modulus by 1.0 to 2.1, most in a noble gas and least in those with hydrogen bonds."], "structure": {"cell": {"a": 8.552, "b": 12.3, "c": 10.774, "beta": 114.41}, "sites": [["Ca", "4e", 0.1538, 0.1324, 0.0339], ["H", "4e", 0.0171, 0.7028, 0.7811], ["H", "4e", 0.1869, 0.7404, 0.0171], ["H", "4e", 0.2217, -0.0282, 0.4491], ["H", "4e", 0.1672, 0.1198, 0.5858], ["H", "4e", 0.3014, 0.0935, 0.3234], ["H", "4e", 0.3324, 0.5962, 0.6391], ["H", "4e", 0.3411, 0.6095, 0.8344], ["H", "4e", 0.3474, 0.1611, 0.5968], ["H", "4e", 0.3833, 0.097, 0.8918], ["H", "4e", 0.3581, 0.733, 0.8126], ["H", "4e", 0.3541, 0.2172, 0.3332], ["H", "4e", 0.4216, 0.62, 0.1705], ["H", "4e", 0.4907, 0.6444, 0.4725], ["B", "4e", 0.0174, 0.5343, 0.7578], ["B", "4e", 0.1753, 0.6032, 0.4301], ["B", "4e", 0.2199, 0.5705, 0.2139], ["O", "4e", -0.014, 0.6489, 0.7082], ["O", "4e", 0.0244, 0.5325, 0.3655], ["O", "4e", 0.0939, 0.0064, 0.6691], ["O", "4e", 0.1051, 0.7088, 0.4537], ["O", "4e", 0.2017, 0.5174, 0.8538], ["O", "4e", 0.2236, 0.1774, 0.5562], ["O", "4e", 0.27, 0.622, 0.3385], ["O", "4e", 0.3013, 0.5947, 0.1277], ["O", "4e", 0.2956, 0.5498, 0.5581], ["O", "4e", 0.3499, 0.1501, 0.2824], ["O", "4e", 0.3937, 0.1562, 0.9546], ["O", "4e", 0.4127, 0.6632, 0.8115]], "relaxed_in": "vdW-DF2", "starting_structure": "one from the Crystallography Open Database (Clark, Acta Crystallographica, 1959, doi:10.1107/S0365110X59000457), to which we added H by geometry"}, "values": {"bulk_modulus_in_GPa": 28, "shear_modulus_in_GPa": 12, "Young's_modulus_in_GPa": 32}, "notes_on_the_results": {"notes": ["Elastic constants in GPa (atoms relaxed under strains of about 1%, x along a and y in the plane of a and b): C₁₁ = 52.0, C₁₂ = 15.4, C₁₃ = 19.5, C₂₂ = 45.2, C₂₃ = 20.5, C₃₃ = 48.0, C₄₄ = 17.7, C₅₅ = 8.5, C₆₆ = 12.3, C₁₅ = 0.7, C₂₅ = 0.6, C₃₅ = −7.9, C₄₆ = −1.9.", "A polycrystal, by Hill's mean: bulk modulus 28.1 GPa, shear modulus 12.4 GPa, Young's modulus 32.4 GPa, Poisson's ratio 0.31."]}, "run_times": {"this_calculation": ["The learned potential PET-OMat, finite-difference Hessian to precondition DFT's relaxation, 9 runs (116 atoms): 48 to 94 s each on 4 vCPUs, summing to 11 min.", "VASP, vdW-DF2 relaxation in a fixed cell for the elastic constants, 9 runs (116 atoms, 20 k-points): from 35 min (3 steps) to 2.3 h (9 steps) on 32 vCPUs (AMD EPYC), summing to 16 h.", "Together these used 505 vCPU-hours."]}}